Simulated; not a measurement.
{"material": "amorphous SiO₂/largely crystalline HfO₂ with an oxide layer of 75% C and 25% Dy", "family": "dipole layers between amorphous silica and largely crystalline hafnia", "design": {"dopant": "Dy", "codopant": "C", "share": 75}, "added_cations_1e14_per_cm2": {"C": 5.44, "Dy": 1.81}, "method": "Learned potentials made this structure. NEP89 quenched the two films, and PET-MAD relaxed them, and then, with every mass set to 25 u, melted the middle of the stack at 5000 K, held it at 3200 K for 4.5 ps, cooled it to 1400 K in 9 ps and then to 100 K, and relaxed it. r²SCAN in our DFT code at 500 eV (PAW, Γ point, dipole correction) then relaxed it for up to 12 steps, towards 0.12 eV/Å. Atoms tagged 0 stayed where the potentials put them, and those tagged 2 moved as one body. The undoped stacks' and crystalline oxides' values were calculated beforehand in our DFT code, with the same PAW files. A threshold shift is the vacuum step of a blank, which is the same stack with a layer of HfO₂, less this stack's. The learned potential is poor for open 4f shells, so it melted Y in place of Dy, and only the DFT relaxation tells the two apart. There Dy is trivalent, with its 4f electrons held in the core, so their levels are left out of the gap. In trials with C alone, no chain of bonds joined the silica to the hafnia in 12 of 16 cells. The shift of such a cell is that of two separate faces with the oxide between them, and not of a bonded gate stack. About half of the carbon was free CO₂.", "check_against_measurements": "This method missed its check: for six elements, differences between mean shifts were 0.32 V off, where 0.25 was allowed and predicting no change gives 0.44. That supports a large change's direction, and not its size. The other quantities are unchecked. No measured shift was compared for C. Measured with Dy alone, in other stacks: about −0.25 V from a 1 nm cap, of which an unknown share reached the interface (Van Elshocht et al., Journal of Vacuum Science and Technology B 27, 209, 2009).", "limits": "There is no silicon channel, gate metal or fixed charge, and the layer was put at the interface by hand. The potentials have no explicit long-range electrostatics. PET-MAD's energies favour large dipoles more than r²SCAN's do, so it probably exaggerates differences between layers. The slab's free faces can set its gap. The melt's height is fixed by an assumed volume for each oxide, which the added thickness mostly repeats.", "note": "This is one small glass. Its step scatters from glass to glass by 0.6 to 1.2 V, depending on the layer, so only the mean of many is a prediction. A state's shares are as our DFT code divides it among the atoms, and another division would give other shares.", "caution": "Some of these results are doubtful; see the notes after them.", "zero_of_the_shifts": "The blank only adds HfO₂ to HfO₂, which should shift nothing, yet its vacuum step lies 0.26 ± 0.05 V from that of the stack with no layer, for an unknown cause. So the zero of these shifts is unsure by about that much, and those from the blank were mostly more negative than the measured ones.", "r2SCAN": {"vacuum_step_hafnia_less_silica_eV": -1.587, "slab_gap_eV": 4.235, "highest_filled_state_shares": {"O": 0.95, "Si": 0.03, "Hf": 0.01, "C": 0.0, "Dy": 0.01}, "lowest_empty_state_shares": {"O": 0.37, "Si": 0.0, "Hf": 0.62, "C": 0.0, "Dy": 0.0}, "threshold_shift_V": -0.19, "largest_force_left_eV_per_angstrom": 2.087, "dopants": {"C": {"effective_coordination_number": 2.29, "oxygen_bond_angstrom": 1.201, "share_of_its_oxygens_on_Si": 0.0, "share_of_its_oxygens_on_Hf": 0.36}, "Dy": {"effective_coordination_number": 5.51, "oxygen_bond_angstrom": 2.223, "share_of_its_oxygens_on_Si": 0.17, "share_of_its_oxygens_on_Hf": 0.67}}, "Si_O_Si_bridges": 45, "oxygens_on_one_Si": 6, "O_O_bonds": 0}, "structure_from_the_learned_potentials": {"cell_angstrom": [10.5, 10.5, 31.0], "elements": "O O Si O Si Si Si O O O O Si O O O O O O O Si O Si O Si O Si Si O O Si O Si O O O O O Si O O Si O Si Si O O Si O O O O Si Si O O O Si O Si O O O O O O O O Si O Si Si O O O O O Hf O O Hf Hf Hf O O Hf O O O O O Hf O O Hf Hf Hf Hf O O O O O Hf O Hf O O O Hf O O O O O O O Hf Hf Hf Hf Hf O Hf Hf O O O O O O Hf O O Hf O O O Hf O O Hf O O O O O O C O C Dy O O C O O C C Dy O O O O C O O O", "tags": "10101110010010010110101010010010010000111011101000000100111001110110001011212111111121122221121212111121122121122222111111212111111121111221111111111111111111111111111", "positions_angstrom": [[3.667, 1.465, 10.36], [4.858, 1.587, 7.943], [5.116, 7.092, 9.811], [4.294, 5.002, 7.021], [0.083, 2.464, 12.02], [3.157, 1.996, 11.803], [3.034, 8.356, 15.362], [9.667, 4.363, 6.426], [8.791, 8.791, 8.569], [1.538, 1.809, 11.803], [9.619, 6.216, 8.089], [8.195, 3.984, 7.047], [4.384, 6.777, 11.248], [8.882, 0.385, 5.475], [7.023, 5.058, 6.69], [10.113, 3.193, 10.632], [2.601, 3.229, 6.21], [3.766, 1.097, 13.001], [7.664, 2.384, 10.846], [2.325, 1.642, 6.311], [10.47, 5.263, 15.185], [7.65, 1.052, 6.32], [1.61, 7.68, 15.522], [9.894, 7.629, 8.826], [5.895, 8.178, 12.819], [5.708, 5.776, 7.278], [1.197, 8.036, 6.55], [10.235, 6.017, 12.644], [0.794, 8.129, 8.147], [0.125, 5.529, 6.995], [6.216, 8.248, 10.208], [8.999, 10.402, 8.575], [2.305, 1.253, 7.914], [4.727, 5.625, 13.47], [0.942, 1.291, 5.568], [7.701, 0.554, 7.872], [5.988, 5.991, 8.866], [3.509, 1.893, 8.82], [7.36, 10.175, 11.686], [8.17, 7.576, 11.926], [3.568, 4.475, 13.498], [0.524, 9.231, 5.697], [6.936, 8.586, 11.641], [4.63, 7.153, 12.855], [0.145, 3.504, 13.232], [8.339, 3.732, 8.643], [0.475, 5.027, 13.71], [3.242, 3.494, 8.83], [4.696, 9.592, 7.387], [5.389, 7.23, 6.617], [7.774, 2.646, 6.268], [4.857, 0.524, 6.685], [4.173, 8.086, 7.294], [8.404, 5.124, 10.905], [3.883, 7.493, 8.788], [3.593, 0.827, 5.702], [8.585, 3.636, 10.241], [3.636, 7.922, 13.881], [9.225, 6.436, 11.473], [1.544, 5.079, 7.655], [6.196, 0.616, 5.787], [9.457, 1.334, 12.415], [3.572, 3.537, 12.154], [10.112, 7.226, 10.362], [0.556, 6.672, 5.929], [9.232, 0.412, 10.059], [2.114, 5.18, 13.607], [10.387, 0.167, 6.054], [2.803, 8.039, 6.434], [2.924, 4.26, 7.425], [8.328, 0.933, 11.302], [10.269, 0.291, 7.665], [4.955, 2.725, 22.339], [8.541, 0.86, 22.68], [6.076, 4.447, 23.702], [7.606, 0.633, 18.876], [1.801, 6.193, 24.679], [5.06, 6.205, 22.237], [0.448, 1.249, 21.188], [1.683, 6.198, 20.748], [6.242, 5.66, 18.313], [3.414, 1.3, 14.902], [3.044, 1.037, 20.856], [8.572, 8.143, 22.734], [9.486, 0.944, 24.456], [7.114, 2.115, 21.072], [0.474, 4.385, 21.218], [6.074, 0.946, 23.709], [8.272, 2.694, 24.803], [3.131, 7.945, 24.64], [6.964, 6.199, 23.083], [2.197, 9.582, 19.071], [7.585, 4.429, 14.134], [1.801, 9.69, 24.682], [4.045, 7.932, 22.751], [6.964, 2.696, 23.084], [1.736, 2.848, 21.003], [8.27, 6.189, 24.799], [7.874, 6.357, 21.256], [10.053, 6.247, 19.876], [9.94, 9.755, 20.212], [0.692, 7.937, 21.411], [9.488, 4.445, 24.444], [10.491, 0.038, 16.552], [6.962, 2.602, 19.057], [3.127, 0.943, 24.63], [0.05, 2.687, 23.74], [1.694, 2.484, 18.911], [6.964, 9.697, 23.087], [8.489, 4.26, 22.62], [2.533, 6.212, 22.797], [8.27, 9.691, 24.809], [0.049, 6.192, 23.743], [0.048, 9.69, 23.752], [6.074, 7.946, 23.71], [0.761, 4.44, 25.516], [4.058, 4.497, 22.776], [4.069, 0.945, 22.784], [6.674, 9.372, 19.244], [8.993, 4.678, 20.657], [4.882, 3.338, 16.753], [9.753, 7.687, 17.233], [9.486, 7.945, 24.452], [9.245, 7.914, 20.811], [3.129, 4.446, 24.628], [4.994, 2.46, 18.658], [2.138, 6.592, 18.818], [2.498, 9.728, 22.76], [8.022, 6.33, 17.497], [6.758, 3.747, 17.262], [3.601, 8.024, 18.746], [5.007, 9.701, 22.241], [0.761, 0.945, 25.525], [8.948, 0.991, 20.675], [5.646, 7.44, 19.032], [3.244, 7.805, 20.841], [4.923, 1.402, 16.093], [1.8, 2.692, 24.677], [0.76, 7.939, 25.524], [7.43, 9.517, 21.026], [1.438, 9.845, 20.914], [3.031, 4.489, 20.906], [9.081, 2.845, 19.673], [2.534, 2.694, 22.834], [3.856, 8.01, 16.747], [1.026, 1.378, 14.97], [8.265, 8.121, 18.794], [7.823, 1.488, 14.952], [2.932, 9.99, 15.376], [1.487, 9.171, 11.754], [3.458, 0.898, 18.665], [2.71, 2.403, 16.984], [1.282, 4.082, 17.423], [7.434, 5.507, 14.532], [7.098, 1.053, 14.163], [3.876, 3.508, 14.806], [0.49, 0.686, 15.751], [8.708, 7.363, 17.79], [0.892, 6.251, 16.806], [4.837, 9.831, 18.899], [4.526, 5.146, 17.537], [6.99, 4.54, 19.756], [0.672, 9.247, 12.575], [1.848, 3.058, 17.754], [7.242, 6.576, 14.935], [8.545, 1.903, 15.759], [2.304, 9.108, 10.935]]}, "structure_after_r2SCAN": {"cell_angstrom": [10.5, 10.5, 31.0], "elements": "O O Si O Si Si Si O O O O Si O O O O O O O Si O Si O Si O Si Si O O Si O Si O O O O O Si O O Si O Si Si O O Si O O O O Si Si O O O Si O Si O O O O O O O O Si O Si Si O O O O O Hf O O Hf Hf Hf O O Hf O O O O O Hf O O Hf Hf Hf Hf O O O O O Hf O Hf O O O Hf O O O O O O O Hf Hf Hf Hf Hf O Hf Hf O O O O O O Hf O O Hf O O O Hf O O Hf O O O O O O C O C Dy O O C O O C C Dy O O O O C O O O", "tags": "10101110010010010110101010010010010000111011101000000100111001110110001011212111111121122221121212111121122121122222111111212111111121111221111111111111111111111111111", "positions_angstrom": [[3.658, 1.4, 10.336], [4.858, 1.587, 7.943], [5.107, 7.075, 9.798], [4.294, 5.002, 7.021], [0.025, 2.394, 11.95], [3.042, 1.897, 11.742], [2.909, 8.201, 15.264], [9.667, 4.363, 6.426], [8.791, 8.791, 8.569], [1.43, 1.668, 11.64], [9.619, 6.216, 8.089], [8.195, 3.984, 7.047], [4.372, 6.696, 11.209], [8.882, 0.385, 5.475], [7.023, 5.058, 6.69], [10.038, 3.176, 10.61], [2.601, 3.229, 6.21], [3.557, 0.999, 12.976], [7.585, 2.388, 10.828], [2.325, 1.642, 6.311], [10.388, 5.061, 15.109], [7.65, 1.052, 6.32], [1.581, 7.386, 15.554], [9.894, 7.629, 8.826], [5.849, 8.087, 12.818], [5.708, 5.776, 7.278], [1.197, 8.036, 6.55], [10.162, 5.954, 12.626], [0.794, 8.129, 8.147], [0.125, 5.529, 6.995], [6.164, 8.255, 10.217], [8.999, 10.402, 8.575], [2.305, 1.253, 7.914], [4.671, 5.509, 13.411], [0.942, 1.291, 5.568], [7.701, 0.554, 7.872], [5.988, 5.991, 8.866], [3.509, 1.893, 8.82], [7.269, 10.179, 11.723], [8.163, 7.618, 11.872], [3.479, 4.386, 13.404], [0.524, 9.231, 5.697], [6.879, 8.575, 11.651], [4.585, 7.052, 12.813], [0.234, 3.415, 13.151], [8.339, 3.732, 8.643], [0.447, 4.949, 13.644], [3.242, 3.494, 8.83], [4.696, 9.592, 7.387], [5.389, 7.23, 6.617], [7.774, 2.646, 6.268], [4.857, 0.524, 6.685], [4.173, 8.086, 7.294], [8.339, 5.136, 10.889], [3.883, 7.493, 8.788], [3.593, 0.827, 5.702], [8.52, 3.638, 10.238], [3.522, 7.804, 13.777], [9.187, 6.437, 11.448], [1.544, 5.079, 7.655], [6.196, 0.616, 5.787], [9.356, 1.323, 12.405], [3.423, 3.45, 12.066], [10.114, 7.209, 10.359], [0.556, 6.672, 5.929], [9.165, 0.397, 10.073], [2.072, 5.167, 13.54], [10.387, 0.167, 6.054], [2.803, 8.039, 6.434], [2.924, 4.26, 7.425], [8.23, 0.93, 11.287], [10.269, 0.291, 7.665], [4.754, 2.526, 22.061], [8.321, 0.671, 22.405], [5.868, 4.249, 23.427], [7.377, 0.471, 18.594], [1.593, 5.995, 24.403], [4.859, 6.004, 21.954], [0.224, 1.053, 20.971], [1.491, 5.994, 20.5], [5.994, 5.559, 18.082], [2.999, 1.168, 14.83], [2.817, 0.842, 20.585], [8.368, 7.954, 22.45], [9.278, 0.747, 24.181], [6.913, 1.957, 20.796], [0.278, 4.21, 20.952], [5.866, 0.748, 23.434], [8.064, 2.496, 24.528], [2.922, 7.747, 24.365], [6.756, 6.001, 22.808], [1.974, 9.418, 18.788], [7.646, 3.98, 13.796], [1.593, 9.492, 24.407], [3.848, 7.74, 22.499], [6.756, 2.498, 22.809], [1.53, 2.632, 20.755], [8.062, 5.991, 24.524], [7.695, 6.161, 20.988], [9.838, 6.059, 19.508], [9.741, 9.57, 19.921], [0.47, 7.73, 21.127], [9.28, 4.247, 24.168], [10.002, -0.62, 15.66], [6.747, 2.433, 18.798], [2.918, 0.745, 24.354], [-0.159, 2.489, 23.465], [1.433, 2.145, 18.693], [6.756, 9.499, 22.812], [8.282, 4.064, 22.339], [2.336, 6.011, 22.525], [8.061, 9.493, 24.534], [-0.16, 5.994, 23.468], [-0.16, 9.493, 23.476], [5.865, 7.749, 23.435], [0.553, 4.242, 25.241], [3.854, 4.29, 22.508], [3.856, 0.744, 22.506], [6.443, 9.23, 18.992], [8.815, 4.488, 20.374], [4.634, 3.213, 16.574], [9.396, 7.536, 16.845], [9.278, 7.747, 24.177], [9.048, 7.73, 20.51], [2.92, 4.249, 24.353], [4.747, 2.364, 18.494], [1.992, 6.427, 18.596], [2.294, 9.53, 22.491], [7.503, 6.386, 16.985], [6.516, 3.535, 16.958], [3.399, 7.894, 18.555], [4.807, 9.5, 21.976], [0.552, 0.747, 25.25], [8.749, 0.804, 20.403], [5.41, 7.276, 18.874], [3.026, 7.648, 20.607], [4.405, 1.18, 16.168], [1.592, 2.494, 24.401], [0.552, 7.741, 25.248], [7.236, 9.346, 20.747], [1.242, 9.674, 20.642], [2.822, 4.279, 20.633], [8.884, 2.642, 19.41], [2.344, 2.5, 22.573], [3.874, 8.021, 16.571], [0.698, 1.152, 14.674], [8.006, 7.935, 18.498], [7.481, 1.55, 14.81], [2.592, 9.816, 15.197], [1.417, 9.1, 11.894], [3.253, 0.737, 18.288], [2.24, 2.378, 16.684], [0.894, 3.973, 17.565], [7.588, 5.114, 14.058], [6.579, 1.43, 14.091], [3.743, 3.352, 14.66], [0.101, 0.24, 15.159], [8.334, 7.27, 17.394], [0.568, 6.103, 16.809], [4.598, 9.698, 18.84], [4.293, 5.019, 17.328], [6.88, 4.399, 19.405], [0.63, 9.17, 12.747], [1.471, 2.893, 17.618], [7.509, 6.244, 14.294], [8.372, 1.652, 15.55], [2.199, 9.034, 11.041]]}, "notes_on_the_results": {"known_limit": "Where our DFT code holds a lanthanide's 4f shell in the core, it uses pslibrary's PAW files with an added f projector. That projector was set by agreement with VASP, so a repeat in VASP isn't wholly independent. "}, "run_times": ["melt and quench of 2 cells with the learned potential PET-MAD, 64 runs (167 atoms): 2,157 to 5,094 s each on 4 vCPUs (AMD EPYC, Intel Xeon).", "r²SCAN relaxation in our DFT code, 122 runs (167 atoms): 182 to 1,385 s each on 16 vCPUs (AMD EPYC, Intel Xeon).", "HSE06 single point in our DFT code, 4 runs (167 atoms): 470 to 719 s each on 16 vCPUs (AMD EPYC).", "r²SCAN relaxation in our DFT code (167 atoms): 643 s on 16 vCPUs (AMD EPYC)."]}